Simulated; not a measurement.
{"title": "The residual resistivity of Ir (fcc) with W on sites of Ir, 5.8 for each 100 of all its sites", "composition, at.%": {"Ir": 94.2, "W": 5.8}, "the perfect crystal": "Ir (fcc), Fm-3m (225)", "series": ["The residual resistivity of Ir (fcc) with W on sites of Ir", "The residual resistivity of Ir (fcc) with defects, about 6 for each 100 of all the crystal's sites", "The residual resistivity of metals with W on sites of the host, about 6 for each 100 of all the crystal's sites"], "method": "The Kubo–Greenwood formula, summed by our own script on the levels and velocities of plane-wave PAW DFT in VASP 6.6.1, in r²SCAN, PBEsol and LDA, all on structures that PBEsol relaxed at 400 eV on 2×2×2 k-points. Each method has one self-consistent run on each cell, on 8 other inequivalent k-points, at 400 eV, with a Gaussian smearing of 0.1 eV and the PBE PAW datasets W and Ir. The runs have no spin, and no moments were tried. A periodic cell conducts perfectly by itself, so each one's conductivity, as a mean over directions, was summed with an added scattering rate η of 0.1 to 0.5 eV (a Lorentzian's half width), and fitted to 1/(ρ + aη) + cη. The result is the cells' mean ρ, and the extrapolation is our own. The atoms are at rest, so it leaves out phonons, as well as grain boundaries, surfaces, spin–orbit coupling and localisation beyond the cell.", "structures found by": "Three supercells of different shapes each had 208 Ir sites. In each, 12 random Ir atoms were replaced by W. Each cell was shaken and relaxed on the learned potential PET-MAD, and PBEsol then relaxed its atoms and its cell. The disorder is frozen in, and wasn't annealed. We didn't calculate whether the crystal would hold so much, or would hold it in this form, so a real film may instead have other defects, clusters or a second phase.", "our tests": "We compared about 680 of our results with about 3 defects for each 100 sites, in PBEsol, with the dilute limit by another method and program, which they needn't match exactly. In hosts with ample carriers, about 530 defects with no spin gave a median of 0.99 times that limit, with four fifths between 0.78 and 1.22 times, and all between 0.3 and 2.5. Another 70 weak scatterers, whose limit is under 5 µΩ·cm, gave 0.8 to 2.3 times, and 34 that were run with spin 0.2 to 1.9. In semimetals and other hosts with few carriers, 46 gave 0.1 to 3.3 times. That leaves out the cases that we call unresolved and ten whose guests lay in another place, and no larger amount was compared. The functionals share these errors, so their spread is no bound on them.", "lab check": "This method narrowly passed its lab check on crystals. r²SCAN (or PBEsol, for three with moments) was off by a factor of 1.32 on average, where our limit for passing is 1.35, against the measured residual resistivities of 21 crystals with 2 to 26% of vacancies or solutes. It gave 0.6 to 1.3 times the measured value, but 3.5 times for one nitride whose perfect crystal is unstable. It put in the right order all ten pairs that differ only in amount, and whose measured values differ by over 20%. None had interstitials or exchanged atoms, and none was of NiAl, TiN, Ru, Mo, Rh or Ir.", "doubts": ["Spin–orbit coupling, which these values lack, raised the resistivity of a lone defect of their sort by 26% in our other runs."], "results": {"r²SCAN": {"the residual resistivity, in µΩ·cm": 13.6, "the same from each cell alone, µΩ·cm": [13.6, 13.8, 13.4], "the same from η of 0.2 to 0.6 eV, µΩ·cm": 14.5, "the same for the perfect crystal, which should give zero, µΩ·cm": 0.1, "states at the Fermi level, per eV and atom": 0.81, "the perfect crystal's states there": 0.81}, "PBEsol": {"the residual resistivity, in µΩ·cm": 12.3, "the same from each cell alone, µΩ·cm": [12.2, 12.6, 12.3], "the same from η of 0.2 to 0.6 eV, µΩ·cm": 13.2, "the same for the perfect crystal, which should give zero, µΩ·cm": 0.1, "states at the Fermi level, per eV and atom": 0.86, "the perfect crystal's states there": 0.84}, "LDA": {"the residual resistivity, in µΩ·cm": 12.6, "the same from each cell alone, µΩ·cm": [12.5, 12.8, 12.4], "the same from η of 0.2 to 0.6 eV, µΩ·cm": 13.4, "the same for the perfect crystal, which should give zero, µΩ·cm": 0.1, "states at the Fermi level, per eV and atom": 0.85, "the perfect crystal's states there": 0.84}}, "the methods' range, as % of their mean": 10, "the resistivity over the number of defects for each 100 of all the sites, µΩ·cm": {"r²SCAN": 2.4, "PBEsol": 2.1, "LDA": 2.2}, "each element's rough share of the states at the Fermi level within the atoms' spheres, in r²SCAN, %": {"Ir": 96, "W": 4}, "the relaxed cells, in PBEsol": {"density, g/cm³": 22.5, "the perfect crystal's density, g/cm³": 22.6, "swelling over the perfect crystal with as many sites, % by volume (unsure by 0.5 points or more)": 0.5, "the largest principal strain of any cell against the perfect crystal, at equal volumes, % (unsure by up to 2 points)": 0.1, "rms move of the atoms from their sites, Å": 0.03, "shortest and typical distance from an atom of the first element to the nearest of the second, Å": {"W–W": [2.81, 3.49], "W–Ir": [2.63, 2.66], "Ir–Ir": [2.66, 2.69]}}, "the first cell": {"vectors, Å": [[3.845, -9.599, 9.605], [3.838, -7.68, -11.524], [13.442, 5.758, 0.005]], "atoms, Å": [["W", 17.31, -11.53, -1.91], ["W", 9.6, -7.66, -5.75], ["W", 11.49, -11.49, -0.06], ["W", 15.38, -7.67, 0.0], ["W", 13.5, -11.5, 1.97], ["W", 7.65, -3.9, -7.64], ["W", 5.76, -9.62, -3.83], ["W", 15.35, 0.01, -3.84], ["W", 15.36, 0.0, 0.0], ["W", 7.68, -1.92, -1.92], ["W", 7.64, -3.84, 3.8], ["W", 9.63, -3.85, 5.8], ["Ir", 17.28, -3.85, -9.6], ["Ir", 17.28, -5.76, -7.69], ["Ir", 17.3, -7.65, -5.77], ["Ir", 15.38, -11.53, -3.87], ["Ir", 17.28, -9.61, -3.82], ["Ir", 19.22, -7.69, -3.85], ["Ir", 15.38, -13.43, -1.92], ["Ir", 19.19, -9.61, -1.91], ["Ir", 11.53, -5.76, -9.58], ["Ir", 13.43, -3.83, -9.61], ["Ir", 15.35, -1.93, -9.61], ["Ir", 9.61, -9.59, -7.7], ["Ir", 11.53, -7.71, -7.67], ["Ir", 13.45, -5.8, -7.66], ["Ir", 15.34, -3.87, -7.71], ["Ir", 9.61, -11.52, -5.76], ["Ir", 11.52, -9.63, -5.76], ["Ir", 13.45, -7.69, -5.76], ["Ir", 15.37, -5.76, -5.75], ["Ir", 17.3, -3.84, -5.75], ["Ir", 9.62, -13.46, -3.84], ["Ir", 11.54, -11.51, -3.85], ["Ir", 13.45, -9.6, -3.84], ["Ir", 15.35, -7.7, -3.84], ["Ir", 17.29, -5.75, -3.83], ["Ir", 9.6, -15.36, -1.92], ["Ir", 11.53, -13.44, -1.91], ["Ir", 13.43, -11.53, -1.9], ["Ir", 15.36, -9.6, -1.91], ["Ir", 17.27, -7.69, -1.91], ["Ir", 15.36, -11.52, -0.01], ["Ir", 17.28, -9.6, 0.01], ["Ir", 19.22, -7.7, 0.02], ["Ir", 5.73, -7.68, -9.61], ["Ir", 7.68, -5.75, -9.6], ["Ir", 9.56, -3.78, -9.57], ["Ir", 5.76, -9.58, -7.67], ["Ir", 7.68, -7.66, -7.68], ["Ir", 9.6, -5.76, -7.68], ["Ir", 11.51, -3.84, -7.69], ["Ir", 13.44, -1.92, -7.68], ["Ir", 15.36, -0.01, -7.67], ["Ir", 5.75, -11.51, -5.76], ["Ir", 7.69, -9.6, -5.76], ["Ir", 11.51, -5.77, -5.77], ["Ir", 13.46, -3.83, -5.76], ["Ir", 15.36, -1.91, -5.75], ["Ir", 7.64, -11.5, -3.85], ["Ir", 9.6, -9.59, -3.86], ["Ir", 11.5, -7.66, -3.88], ["Ir", 13.44, -5.76, -3.84], ["Ir", 15.36, -3.85, -3.86], ["Ir", 7.68, -13.42, -1.93], ["Ir", 9.59, -11.53, -1.88], ["Ir", 11.53, -9.6, -1.92], ["Ir", 13.46, -7.65, -1.88], ["Ir", 15.37, -5.76, -1.91], ["Ir", 17.29, -3.84, -1.92], ["Ir", 7.66, -15.38, 0.01], ["Ir", 9.63, -13.42, 0.01], ["Ir", 13.45, -9.62, 0.0], ["Ir", 17.28, -5.78, 0.0], ["Ir", 15.35, -9.59, 1.9], ["Ir", 17.3, -7.65, 1.94], ["Ir", 3.84, -7.7, -7.66], ["Ir", 5.77, -5.74, -7.71], ["Ir", 5.75, -7.7, -5.74], ["Ir", 7.68, -5.78, -5.77], ["Ir", 9.59, -3.84, -5.79], ["Ir", 11.53, -1.94, -5.77], ["Ir", 13.45, 0.0, -5.75], ["Ir", 7.68, -7.7, -3.83], ["Ir", 9.61, -5.77, -3.84], ["Ir", 11.52, -3.86, -3.82], ["Ir", 13.47, -1.91, -3.82], ["Ir", 5.76, -11.51, -1.93], ["Ir", 7.68, -9.6, -1.93], ["Ir", 9.61, -7.69, -1.92], ["Ir", 11.54, -5.78, -1.92], ["Ir", 13.45, -3.84, -1.92], ["Ir", 15.36, -1.9, -1.91], ["Ir", 7.68, -11.52, 0.0], ["Ir", 9.63, -9.6, 0.02], ["Ir", 11.52, -7.68, 0.01], ["Ir", 13.45, -5.77, 0.01], ["Ir", 15.35, -3.86, 0.03], ["Ir", 7.68, -13.45, 1.92], ["Ir", 9.63, -11.53, 1.92], ["Ir", 11.54, -9.64, 1.92], ["Ir", 13.45, -7.68, 1.91], ["Ir", 15.37, -5.78, 1.92], ["Ir", 17.28, -3.84, 1.92], ["Ir", 13.44, -9.6, 3.84], ["Ir", 15.37, -7.68, 3.85], ["Ir", 17.28, -5.77, 3.85], ["Ir", 3.84, -5.76, -5.74], ["Ir", 5.75, -3.81, -5.76], ["Ir", 7.7, -1.93, -5.8], ["Ir", 3.84, -7.68, -3.84], ["Ir", 5.78, -5.75, -3.86], ["Ir", 7.68, -3.83, -3.83], ["Ir", 9.6, -1.93, -3.83], ["Ir", 11.51, -0.01, -3.86], ["Ir", 13.46, 1.9, -3.84], ["Ir", 5.74, -7.68, -1.92], ["Ir", 7.67, -5.76, -1.93], ["Ir", 9.59, -3.81, -1.91], ["Ir", 11.53, -1.92, -1.93], ["Ir", 13.46, 0.0, -1.91], ["Ir", 5.79, -9.6, 0.0], ["Ir", 7.66, -7.67, -0.02], ["Ir", 9.6, -5.76, 0.0], ["Ir", 11.51, -3.84, -0.01], ["Ir", 13.45, -1.91, 0.0], ["Ir", 5.77, -11.5, 1.9], ["Ir", 7.68, -9.57, 1.92], ["Ir", 9.59, -7.68, 1.92], ["Ir", 11.52, -5.76, 1.93], ["Ir", 13.45, -3.85, 1.92], ["Ir", 15.36, -1.92, 1.9], ["Ir", 7.67, -11.51, 3.84], ["Ir", 9.62, -9.6, 3.84], ["Ir", 11.52, -7.67, 3.85], ["Ir", 13.44, -5.77, 3.85], ["Ir", 15.36, -3.84, 3.88], ["Ir", 13.47, -7.7, 5.77], ["Ir", 15.35, -5.74, 5.78], ["Ir", 17.3, -3.84, 5.75], ["Ir", 1.94, -3.85, -5.73], ["Ir", 3.82, -3.85, -3.82], ["Ir", 5.77, -1.9, -3.81], ["Ir", 7.68, 0.01, -3.81], ["Ir", 3.8, -5.78, -1.92], ["Ir", 5.77, -3.83, -1.92], ["Ir", 9.6, -0.01, -1.92], ["Ir", 11.55, 1.94, -1.92], ["Ir", 13.44, 3.83, -1.92], ["Ir", 3.83, -7.68, 0.0], ["Ir", 5.78, -5.74, 0.03], ["Ir", 7.68, -3.83, -0.01], ["Ir", 9.6, -1.92, 0.0], ["Ir", 11.51, 0.0, 0.02], ["Ir", 13.47, 1.89, 0.0], ["Ir", 5.76, -7.68, 1.93], ["Ir", 7.68, -5.77, 1.96], ["Ir", 9.59, -3.84, 1.93], ["Ir", 11.54, -1.92, 1.94], ["Ir", 13.45, -0.01, 1.91], ["Ir", 5.76, -9.6, 3.83], ["Ir", 7.69, -7.68, 3.85], ["Ir", 9.59, -5.72, 3.86], ["Ir", 11.52, -3.84, 3.85], ["Ir", 13.44, -1.91, 3.85], ["Ir", 15.37, -0.01, 3.82], ["Ir", 5.77, -11.5, 5.75], ["Ir", 7.69, -9.59, 5.76], ["Ir", 9.61, -7.68, 5.76], ["Ir", 11.52, -5.76, 5.77], ["Ir", 13.45, -3.84, 5.76], ["Ir", 15.36, -1.92, 5.76], ["Ir", 11.53, -7.67, 7.69], ["Ir", 13.45, -5.75, 7.7], ["Ir", 15.36, -3.83, 7.71], ["Ir", 1.92, -3.87, -1.92], ["Ir", 3.84, -1.93, -1.92], ["Ir", 5.77, 0.0, -1.92], ["Ir", 3.82, -3.85, -0.02], ["Ir", 5.79, -1.91, -0.01], ["Ir", 7.69, 0.01, -0.03], ["Ir", 9.6, 1.92, -0.01], ["Ir", 11.5, 3.86, 0.0], ["Ir", 3.84, -5.76, 1.9], ["Ir", 5.77, -3.85, 1.92], ["Ir", 7.69, -1.92, 1.94], ["Ir", 9.61, 0.01, 1.89], ["Ir", 11.53, 1.92, 1.91], ["Ir", 3.82, -7.69, 3.83], ["Ir", 5.78, -5.75, 3.87], ["Ir", 9.59, -1.96, 3.86], ["Ir", 11.52, 0.01, 3.87], ["Ir", 5.75, -7.69, 5.76], ["Ir", 7.69, -5.72, 5.76], ["Ir", 11.52, -1.93, 5.77], ["Ir", 5.76, -9.61, 7.68], ["Ir", 7.67, -7.69, 7.68], ["Ir", 9.6, -5.76, 7.68], ["Ir", 1.92, -1.91, 0.01], ["Ir", 3.84, -0.02, -0.01], ["Ir", 5.74, 1.89, 0.02], ["Ir", 1.93, -3.84, 1.91], ["Ir", 3.83, -1.91, 1.94], ["Ir", 5.76, 0.0, 1.92], ["Ir", 3.84, -3.84, 3.84], ["Ir", 3.84, -5.76, 5.76], ["Ir", 3.85, -7.67, 7.69], ["Ir", 3.85, -9.6, 9.6]]}, "run_times": ["relaxations with the learned potential PET-MAD, and not DFT, 4 runs (208 atoms): 20 to 33 s each on 4 vCPUs (AMD EPYC, Intel Xeon).", "PBEsol relaxation, in VASP, 4 runs (208 atoms): 1,807 to 3,466 s each on 32 vCPUs (AMD EPYC).", "r²SCAN single point with optical matrix elements, in VASP, 6 runs (208 atoms): 3,081 to 7,698 s each on 32 vCPUs (AMD EPYC, Intel Xeon).", "PBEsol single point with optical matrix elements, in VASP, 6 runs (208 atoms): 2,370 to 5,893 s each on 32 vCPUs (AMD EPYC, Intel Xeon).", "LDA single point with optical matrix elements, in VASP, 6 runs (208 atoms): 1,721 to 6,774 s each on 32 vCPUs (AMD EPYC, Intel Xeon)."]}